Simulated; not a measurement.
{"material": "amorphous Si₅₇H₄₃ at 1.706 g/cm³", "family": "covalent amorphous films", "design": {"base": "Si", "second": "H", "second_percent": 43, "third": null, "third_percent": 0, "fourth": null, "fourth_percent": 0, "packing": 82}, "nominal_atomic_percent": {"H": 43.0, "Si": 57.0}, "method": "One cell of this glass, which learned potentials quenched from the melt and DFT then relaxed. One cell's values scatter about the glass's. Springs hindered gas molecules from forming while it was hot, and where there is Si they also hinder any O from bonding to C or H. The density is an input. So fast a quench leaves far more dangling bonds than a real film has, and the composition may really crystallise or unmix. VASP then calculated the cells in r²SCAN+rVV10 at one k-point, without spin. A learned potential proposes how the ions follow a strain or a field, and directions in which it slides are pinned. That can leave one cell's modulus a fifth too high. The moduli are Voigt's averages, an upper bound. Neighbours are counted within 0.4 Å of the sum of their covalent radii but not across four-membered rings, and their means are over the atoms other than hydrogen. The mean bond length averages each kind of bond's median, and leaves out bonds to hydrogen. The formation energy is from the elements' crystals and molecules, with no correction. The electrons' responses are plain r²SCAN's. The spectrum is of independent electrons on a finer mesh, with the empty bands raised by HSE06's shift. The index is at 633 nm, from ε∞ in a finite field, with that spectrum's dispersion.", "check_against_measurements": {"summary": "Against measurements on deposited films, at their measured densities, this method's mean error, and its root-mean-square error in a change, were: Young's modulus 15% high and 31% (9 cases, and 4 with no value); index 31% high and 76% (10 cases, and 7 with no value); dielectric constant κ 4% low and 23% (13 cases, and 1 with no value). Over amorphous materials of all sorts, they were 1% high and 2% for 50 bond lengths, and 1% high and 13% for 53 coordination numbers. The index did no better than predicting no change. No formation energy or thermal conductivity was compared.", "properties": {"Young's modulus": {"bar": "missed, with an error in a change of 31%, against a bar of 22% and 143% for predicting no change", "least_change_taken_as_resolved": "37%"}, "dielectric constant κ": {"bar": "missed, with an error in a change of 23%, against a bar of 15% and 40% for predicting no change", "least_change_taken_as_resolved": "27%"}, "mean bond length": {"bar": "missed, with an error in a change of 2.7% among films, against a bar of 2% and 22% for predicting no change", "least_change_taken_as_resolved": "4%"}, "mean coordination number": {"bar": "missed, with an error in a change of 13% (15% among films), against a bar of 10% and 69% for predicting no change", "least_change_taken_as_resolved": "17%"}}, "failed": {"refractive index": "an error in a change of 76%, against a bar of 3.5% and 18% for predicting no change"}}, "atoms_in_the_cell": {"H": 62, "Si": 82}, "density_g_per_cm3": 1.706, "youngs_modulus_gpa": 42.576, "mean_coordination": 4.0, "mean_bond_length_angstrom": 2.355, "formation_energy_ev_per_atom": 0.163, "pressure_gpa": -0.063, "bulk_modulus_gpa": 28.276, "shear_modulus_gpa": 17.044, "hse06_gap_between_levels_at_gamma_ev": 0.287, "failures": ["It gave no response to a field. Its ε∞ was very uneven or far too large, as a level in the gap can make it, and is left out."], "structure_from_the_learned_potential": {"cubic_cell_side_angstrom": 13.205, "positions_angstrom": {"H": [[12.869, 0.159, 0.86], [1.734, 12.92, 9.46], [2.823, 5.841, 3.175], [1.129, 10.568, 6.208], [10.31, 7.008, 2.356], [11.216, 3.679, 0.168], [2.117, 10.388, 9.481], [12.04, 12.791, 11.246], [7.854, 6.716, 5.679], [10.475, 2.318, 3.278], [12.257, 6.184, 3.185], [7.413, 3.622, 2.907], [1.186, 3.541, 11.048], [5.752, 0.26, 1.394], [8.233, 5.833, 2.509], [4.701, 4.648, 4.421], [12.716, 1.369, 2.863], [3.305, 6.787, 9.263], [0.277, 7.121, 11.596], [1.207, 9.294, 11.804], [8.575, 4.391, 0.127], [3.412, 1.465, 9.676], [0.433, 2.87, 8.683], [10.829, 0.938, 1.73], [3.397, 6.761, 11.629], [10.795, 6.804, 8.26], [8.036, 6.969, 10.08], [0.386, 8.553, 6.189], [11.429, 4.39, 9.451], [8.662, 1.986, 1.625], [10.508, 0.699, 10.512], [2.801, 8.183, 1.724], [3.415, 9.336, 11.52], [7.136, 2.252, 12.557], [0.96, 8.421, 9.168], [6.194, 6.191, 1.191], [3.466, 4.421, 9.211], [1.546, 4.479, 0.398], [4.704, 9.6, 1.735], [1.094, 2.524, 1.675], [12.162, 8.518, 8.039], [0.745, 1.199, 10.796], [2.212, 7.068, 5.816], [2.765, 10.631, 0.24], [2.877, 10.415, 5.24], [10.819, 2.839, 11.452], [6.652, 1.45, 5.072], [3.643, 4.875, 13.066], [2.28, 0.05, 2.068], [5.298, 6.533, 3.406], [4.784, 1.241, 4.172], [0.791, 11.291, 0.626], [10.53, 0.973, 12.898], [4.832, 11.939, 4.344], [13.152, 2.331, 12.723], [10.801, 7.055, 11.329], [3.02, 11.719, 11.33], [3.174, 0.281, 13.124], [3.646, 2.538, 0.574], [11.708, 12.145, 9.342], [1.038, 6.991, 1.328], [4.443, 10.578, 9.43]], "Si": [[5.949, 9.942, 6.737], [13.07, 9.376, 8.846], [8.051, 11.882, 4.97], [4.814, 7.722, 4.158], [1.714, 4.915, 3.543], [4.311, 5.646, 11.988], [7.266, 9.31, 10.432], [6.297, 12.074, 1.514], [12.616, 8.211, 5.128], [8.019, 5.232, 5.588], [10.509, 9.017, 5.985], [0.332, 11.117, 7.331], [3.56, 10.647, 12.195], [9.738, 7.801, 7.925], [6.305, 4.069, 6.704], [7.266, 11.7, 10.966], [9.955, 7.082, 12.554], [10.604, 3.796, 3.272], [6.104, 8.48, 8.553], [3.635, 0.016, 6.91], [0.081, 9.424, 3.209], [11.812, 4.205, 5.229], [13.144, 8.005, 1.271], [11.494, 11.622, 11.966], [2.153, 10.525, 3.666], [0.237, 2.528, 5.629], [8.704, 11.447, 8.986], [1.081, 2.253, 11.78], [9.05, 9.168, 0.039], [13.198, 1.774, 7.774], [3.17, 1.69, 12.66], [8.4, 4.636, 3.366], [9.911, 4.248, 6.59], [6.32, 0.584, 10.161], [11.23, 6.658, 1.235], [6.817, 8.739, 12.665], [10.215, 3.726, 8.89], [8.822, 9.669, 4.436], [3.907, 7.77, 8.323], [3.288, 9.994, 8.672], [11.718, 9.659, 10.751], [9.513, 10.081, 2.215], [9.472, 0.435, 4.456], [6.995, 1.888, 6.458], [3.632, 9.039, 2.604], [8.599, 12.066, 1.354], [1.442, 13.113, 8.018], [10.829, 1.58, 8.014], [7.273, 11.763, 7.174], [3.437, 1.094, 4.785], [5.915, 0.356, 7.825], [2.034, 12.919, 3.5], [2.412, 3.239, 5.078], [4.422, 1.891, 10.693], [6.091, 11.387, 3.744], [10.63, 12.521, 8.393], [11.443, 12.435, 4.501], [6.521, 9.238, 4.598], [11.645, 10.97, 2.664], [8.301, 4.044, 10.268], [3.67, 6.915, 6.099], [7.839, 2.004, 11.26], [3.801, 10.901, 6.605], [9.187, 11.429, 12.401], [13.182, 0.718, 4.118], [0.823, 3.98, 1.598], [7.666, 6.811, 8.625], [13.015, 6.022, 4.462], [4.632, 4.239, 10.125], [8.324, 5.402, 12.256], [9.353, 1.967, 6.23], [9.547, 9.359, 9.679], [6.587, 4.734, 8.89], [10.086, 1.561, 11.624], [4.194, 4.613, 5.828], [11.359, 11.25, 6.515], [9.426, 0.84, 2.178], [6.299, 6.46, 12.933], [11.747, 4.397, 1.358], [0.008, 8.482, 12.155], [5.791, 10.843, 12.79], [12.644, 11.899, 0.772]]}}, "structure_relaxed_by_dft": {"cubic_cell_side_angstrom": 13.205, "positions_angstrom": {"H": [[12.858, 0.195, 0.819], [1.801, 12.938, 9.473], [2.868, 5.874, 3.17], [1.334, 10.492, 6.417], [10.314, 7.032, 2.389], [11.214, 3.702, 0.201], [2.143, 10.423, 9.492], [11.906, 12.847, 11.17], [7.866, 6.723, 5.661], [10.568, 2.313, 3.315], [12.333, 6.198, 3.144], [7.451, 3.534, 2.953], [1.102, 3.534, 11.045], [5.68, 0.233, 1.428], [8.245, 5.762, 2.461], [4.714, 4.652, 4.402], [12.795, 1.381, 2.805], [3.309, 6.822, 9.337], [0.312, 7.209, 11.568], [1.082, 9.472, 11.807], [8.592, 4.356, 0.1], [3.396, 1.559, 9.534], [0.468, 2.923, 8.637], [10.84, 0.923, 1.709], [3.355, 6.691, 11.72], [10.834, 6.834, 8.282], [8.147, 6.922, 10.051], [0.427, 8.595, 6.159], [11.412, 4.389, 9.481], [8.677, 2.012, 1.571], [10.41, 0.889, 10.481], [2.848, 8.073, 1.789], [3.353, 9.165, 11.652], [6.962, 2.333, 12.538], [0.955, 8.485, 9.227], [6.224, 6.133, 1.185], [3.47, 4.473, 9.185], [1.549, 4.544, 0.363], [4.723, 9.565, 1.779], [1.104, 2.557, 1.631], [12.184, 8.558, 8.009], [0.614, 1.19, 10.738], [2.232, 7.052, 5.83], [2.693, 10.366, 0.462], [2.938, 10.392, 5.272], [10.643, 2.947, 11.634], [6.7, 1.411, 5.076], [3.735, 4.758, 13.087], [2.285, 0.033, 2.022], [5.357, 6.514, 3.481], [4.818, 1.252, 4.115], [0.742, 11.298, 0.532], [10.466, 0.928, 12.902], [4.859, 11.945, 4.436], [13.102, 2.291, 12.73], [10.805, 7.065, 11.329], [2.79, 11.52, 11.555], [3.141, 0.216, 12.982], [3.599, 2.467, 0.49], [11.834, 12.136, 9.262], [1.028, 7.007, 1.294], [4.493, 10.586, 9.593]], "Si": [[5.999, 9.939, 6.762], [13.049, 9.415, 8.872], [8.075, 11.904, 4.967], [4.855, 7.705, 4.225], [1.762, 4.936, 3.525], [4.325, 5.598, 12.011], [7.236, 9.348, 10.447], [6.234, 12.049, 1.553], [12.658, 8.241, 5.094], [8.034, 5.236, 5.577], [10.547, 9.03, 5.956], [0.386, 11.133, 7.36], [3.439, 10.464, 12.373], [9.773, 7.82, 7.907], [6.326, 4.048, 6.684], [7.161, 11.667, 10.995], [9.929, 7.078, 12.534], [10.639, 3.793, 3.288], [6.12, 8.458, 8.574], [3.658, 0.016, 6.879], [0.059, 9.451, 3.154], [11.842, 4.236, 5.242], [13.132, 8.022, 1.238], [11.404, 11.676, 11.921], [2.16, 10.5, 3.627], [0.261, 2.532, 5.597], [8.753, 11.538, 9.007], [0.997, 2.22, 11.738], [9.013, 9.166, 0.023], [0.026, 1.801, 7.756], [3.117, 1.642, 12.556], [8.418, 4.591, 3.363], [9.921, 4.26, 6.592], [6.283, 0.551, 10.159], [11.208, 6.684, 1.24], [6.772, 8.731, 12.682], [10.229, 3.694, 8.888], [8.843, 9.689, 4.421], [3.916, 7.784, 8.38], [3.367, 10.038, 8.758], [11.642, 9.695, 10.736], [9.489, 10.102, 2.19], [9.47, 0.469, 4.409], [7.034, 1.87, 6.464], [3.657, 8.977, 2.652], [8.539, 12.08, 1.341], [1.485, 13.146, 8.03], [10.868, 1.56, 7.988], [7.326, 11.764, 7.179], [3.474, 1.095, 4.736], [5.93, 0.342, 7.826], [2.069, 12.895, 3.463], [2.436, 3.237, 5.055], [4.387, 1.91, 10.603], [6.098, 11.401, 3.795], [10.718, 12.498, 8.347], [11.452, 12.464, 4.446], [6.547, 9.24, 4.617], [11.626, 11.004, 2.603], [8.285, 3.991, 10.24], [3.686, 6.911, 6.154], [7.729, 1.997, 11.295], [3.835, 10.882, 6.652], [9.102, 11.439, 12.39], [0.015, 0.72, 4.074], [0.854, 4.021, 1.572], [7.712, 6.818, 8.605], [13.059, 6.04, 4.443], [4.641, 4.264, 10.096], [8.328, 5.368, 12.226], [9.394, 1.973, 6.207], [9.501, 9.39, 9.641], [6.605, 4.745, 8.86], [9.976, 1.616, 11.69], [4.218, 4.613, 5.818], [11.445, 11.254, 6.443], [9.419, 0.85, 2.13], [6.314, 6.434, 12.927], [11.769, 4.428, 1.374], [13.163, 8.548, 12.137], [5.681, 10.808, 12.864], [12.609, 11.935, 0.703]]}}, "run_times": ["melt and quenches on learned NEPs in LAMMPS, and an anneal on PET-MAD-S 1.6, 6 runs (144 to 145 atoms): 8,584 to 8,764 s each on 4 vCPUs (AMD EPYC).", "r²SCAN+rVV10 relaxation in VASP, 6 runs (144 to 145 atoms): 490 to 1,137 s each on 16 vCPUs (AMD EPYC, Intel Xeon).", "r²SCAN response to a field in VASP, 3 runs (144 atoms): 1,142 to 1,513 s each on 16 vCPUs (AMD EPYC, Intel Xeon).", "r²SCAN+rVV10 force constants in VASP, 3 runs (144 atoms): 634 to 796 s each on 16 vCPUs (AMD EPYC, Intel Xeon).", "r²SCAN+rVV10 elastic constants in VASP, 6 runs (144 to 145 atoms): 654 to 1,147 s each on 16 vCPUs (AMD EPYC, Intel Xeon).", "HSE06 levels in VASP, 4 runs (144 atoms): 74 to 384 s each on 16 vCPUs (AMD EPYC).", "r²SCAN optical spectrum in VASP, 4 runs (144 atoms): 273 to 759 s each on 16 vCPUs (AMD EPYC, Intel Xeon).", "r²SCAN response to a field in VASP, with no result: 70 s on 16 vCPUs (AMD EPYC).", "r²SCAN response to a field in VASP (again, by damped steps, as the Born charges had missed their sum rule) (144 atoms): 2,823 s on 16 vCPUs (Intel Xeon)."]}